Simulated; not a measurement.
{"formula": "Ga2SbAs", "space_group": "I-42d", "property": "point defect", "of": {"defect": "interstitial As"}, "method": {"name": "r²SCAN+rVV10 supercell at one k-point, searched from several starting structures in PBEsol, corrected for its size, and set against HSE06's band edges", "program": "VASP 6.6.1, with our DFT code for the band edges and the permittivity, and pydefect 0.10.1 for the correction", "known_error": "This sort of defect wasn't checked systematically, but donors' levels deeper than 0.1 eV were 0.4 eV from measured ones on average, and anion vacancies' 0.6 eV; formation energies were 0.5 eV off for Schottky and Frenkel pairs, nearly all in halides, and a like calculation of neutral oxygen vacancies was 0.8 eV off."}, "notes": ["Charges from +1 to −3 were calculated, in a supercell of 48 atoms whose images lie 11.0 Å apart. There, at one mean-value k-point, away from Γ, VASP relaxed 16 defect structures with PBEsol, and then, with r²SCAN+rVV10, the best at each charge that the defect held. A relaxation stops, often at its first step in the second functional, once it is predicted to gain under 4 meV more in the first or 8 meV in the second, and that gain is counted. One that runs out of steps may have up to 50 meV left. The size correction (after Kumagai and Oba) uses a static permittivity of 15.0 to 15.2 by axis.", "Each charge's spin was chosen in PBEsol, at a k-point that splits degenerate levels, so a higher one may be the true one. Only its likeliest places were calculated, so a lower one may have been missed. Only the nearest neighbours are listed, so longer bonds may be left out.", "The remaining notes are on the crystal's structure and ground state.", "Without spin–orbit coupling, a narrow gap in r²SCAN+rVV10 of a compound of Sb, Te, Hg or Tl can be too wide as well as too narrow.", "With spin–orbit coupling a gap in r²SCAN+rVV10 is usually too narrow, so it needn't be nearer the real one than the gap without."], "caution": "Some of these results are doubtful; see the notes after them.", "structure": {"cell": {"a": 5.88, "c": 11.717}, "sites": [["Ga", "8d", 0.2749, 0.25, 0.125], ["Sb", "4a", 0, 0, 0], ["As", "4b", 0, 0, 0.5]], "relaxed_in": "r²SCAN+rVV10", "starting_structure": "a calculated one from the Alexandria database"}, "values": {"host_band_gap_eV": 1.07, "stable_charges": [1, -1], "further_charges_may_be_stable": true, "transition_levels": [{"charges": "+1/-1", "above_valence_band_eV": 0.52, "below_conduction_band_eV": 0.55}], "formation_energy_with_fermi_level_at_valence_band_top_eV": {"+1": 2.81, "0": 3.4, "-1": 3.84}, "formation_energy_with_fermi_level_in_mid_gap_eV": 3.31, "growth_for_these_energies": {"favours_the_defect": "most", "chemical_potentials_from_elements_at_0_K_eV": {"As": -0.47}, "in_equilibrium_with": ["the phases into which the crystal would decompose, in its place", "elemental Sb", "solid GaAs from the Materials Project"]}, "opposite_growth": {"chemical_potentials_from_elements_at_0_K_eV": {"As": -0.88}, "in_equilibrium_with": ["the phases into which the crystal would decompose, in its place", "elemental Ga", "solid GaSb from the Materials Project"], "adds_to_formation_energy_eV": 0.41}, "capture_of_a_carrier": {"charge_before": 0, "captures": "hole", "zero_phonon_line_eV": 0.6, "relaxation_energy_eV": 0.61, "mean_phonon_energy_meV": null, "huang_rhys_factor": null, "classical_barrier_to_nonradiative_capture_eV": null, "emission_peak_if_radiative_eV": null, "emission_width_at_300_K_eV": null}}, "ground_state": {"method": "r²SCAN+rVV10", "program": "our DFT code", "energy_above_hull_meV_per_atom": 17, "magnetic_order": "none"}, "notes_on_the_results": {"notes": ["Aligned by the mean electrostatic potential, HSE06's valence-band top lies 0.14 eV below r²SCAN+rVV10's, and its conduction-band bottom 0.25 eV above r²SCAN+rVV10's, whose gap is 0.68 eV with the supercell's settings. These values leave out spin–orbit coupling, which narrows the ground state's gap by 0.15 eV. Unless it is said below, a deep level stays put while those edges move, so its depth changes by that edge's shift.", "The level (+1/−1) takes more than one electron at once, but there the charge 0 lies 0.08 eV higher, so near that a negative U isn't shown.", "At a charge of −1, it has 2 Ga at 2.36 to 2.39 Å and 1 As at 2.39 Å, and one As atom has moved 1.4 Å away from it. At a charge of +1, it has 1 Ga at 2.34 Å and 2 Sb at 2.58 to 2.63 Å.", "These energies put the crystal 17 meV per atom above its competing phases of other formulas, which is within the functional's error, so it is taken as level with them, which narrows the chemical potentials' range or fixes them. From its element at 0 K, whatever else that would form, it costs 0.47 eV less.", "At a charge of 0 the defect can capture a hole from the valence-band top, which frees 0.60 eV. The atoms then rearrange, by 64.1 amu^½ Å in mass-weighted distance, and give 0.61 eV to phonons, which is more than that, so it gives off no light. An atom moves by 1.5 Å or more, so that distance is too long if a like site lies nearer. By the forces that set off that motion, the phonons' mean energy is 9 meV, and so the Huang–Rhys factor is 70. The two states' parabolas cross 0.00 eV up, which is the classical barrier to capture without light. Any error in HSE06's gap passes into these energies. This capture is at the level (+1/0), 0.60 eV above the valence-band top and 0.47 eV below the conduction-band bottom. That isn't among the levels above, since the state at a charge of 0 misses being stable by 0.08 eV where it comes nearest. In that state, with one unpaired electron and 62% of the atoms' spin on two As and one Sb, it has 1 As at 2.38 Å and 2 Ga at 2.40 to 2.47 Å, and one As atom has moved 1.4 Å away from it. One pair of parabolas doesn't describe so long a move, so the phonons' energy, the Huang–Rhys factor and the barrier can't be trusted. In our tests in GaN, this method's emission peaks were 0.15 to 0.9 eV too low.", "With the Fermi level at the valence-band top, the formation energy is 8.23 eV at a charge of −3. By these runs that charge is never stable, and in a larger cell the defect may not keep it."]}, "run_times": {"this_property": ["Our DFT code, r²SCAN single point, 2 runs (8 atoms): 12 s (200 k-points) and 13 s (75 k-points) on 4 vCPUs.", "Our DFT code, r²SCAN single point with band energies, 3 runs (8 atoms): from 8 s (5×5×5 k-mesh, bands at 4 k-points) to 15 s (147 k-points, bands at 3 k-points) on 4 vCPUs (Intel Xeon), summing to 37 s.", "Our DFT code, HSE06 single point with band energies (8 atoms, 75 k-points, bands at 2 k-points): 61 s on 16 vCPUs (AMD EPYC).", "Our DFT code, r²SCAN DFPT Γ-point phonons, permittivity and Born charges with their ground state (8 atoms, 200 k-points, further k-points of its own for the field's response): 78 s on 16 vCPUs (AMD EPYC).", "pydefect, finite-size charge corrections, 19 runs: 1 to 3 s each on 4 vCPUs, summing to 42 s.", "Its runs, timed or not, include those on the perfect crystal, and any on an element, but not those behind its hull of competing phases."]}}